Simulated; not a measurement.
{"formula": "Cs2GaTiCl6", "space_group": "Immm", "property": "orbital make-up of the electronic states", "method": {"name": "r²SCAN+U+rVV10 (U = 1.4 eV on Ti), with Löwdin's projections of the states", "program": "our DFT code", "known_error": "In our tests on eleven compounds of Cr to Ni, VASP's U, which acts on other orbitals than our DFT code's, gave the d states 1 to 9 points more of the valence edge, in one made the lowest empty state another band's, and moved the d states' centre up by up to 0.4 eV and the anion's p down by up to 0.6 in the five where those were compared, while another choice of orbitals often changes a share by 10 to 60% of itself."}, "notes": ["Our DFT code projects the states on free atoms' orbitals, made orthogonal by Löwdin's method, and our own script averages over energy, so counts and shares are approximate.", "A shell's centre is the mean energy of the middle 80% of its filled states, over all its element's atoms, and its marks are the means around their 10% and 90% points. Its count includes its share of the bonds, so a formally empty shell has one too.", "Energies are from the valence-band top, and states are counted down to −17 eV. A shell may have gaps between its marks, so its centre is a mean and needn't be a level. Weight in a distant band can pull a mark far out, and the centre too.", "The U lowers the filled states of the shell that it acts on and raises the empty ones, so these figures depend on its size.", "The shares of the highest filled and the lowest empty state are means over any states that are degenerate with them. Those within 0.3 eV can differ, since a flatter band nearby can outweigh that state.", "The rest of the states lies in shells that aren't named, such as most elements' outer s, or in no orbital, as between the atoms. Most metals' empty p shells aren't projected on, so their neighbours' counts and shares take in part of that weight.", "The empty d shell of Cs isn't projected on, so the other atoms' shares take in part of that weight.", "These states are calculated without spin–orbit coupling, which would split Cs 5p.", "The remaining notes are on the crystal's structure and ground state.", "In our tests on five chlorides and bromides, the gap in r²SCAN with a U was up to 1.5 eV too narrow.", "r²SCAN+U+rVV10 can choose the wrong magnetic order, or give one to a crystal that really has none.", "A U can give moments to a compound with one d electron that really has none, as it does the metal SrVO₃, and VO₂, whose ions really pair.", "With a U, an order of the d orbitals can distort a crystal far more than it really does."], "caution": "The crystal's structure or ground state is in some doubt; see the notes after the results.", "structure": {"cell": {"a": 7.419, "b": 7.472, "c": 10.568}, "sites": [["Cs", "4i", 0, 0, 0.2509], ["Ga", "2b", 0, 0.5, 0.5], ["Ti", "2d", 0.5, 0, 0.5], ["Cl", "4j", 0.5, 0, 0.2677], ["Cl", "8n", 0.2296, 0.2682, 0]], "relaxed_in": "r²SCAN+U+rVV10 (U = 1.4 eV on Ti)", "starting_structure": "a calculated one from the Alexandria database"}, "values": {"filled_shells": {"Cs 5p": {"electrons_per_atom": 6.0, "centre_eV": -7.67, "lower_mark_eV": -7.7, "upper_mark_eV": -7.5}, "Ga 4s": {"electrons_per_atom": 1.9, "centre_eV": -2.86, "lower_mark_eV": -5.9, "upper_mark_eV": -0.5}, "Ga 4p": {"electrons_per_atom": 0.9, "centre_eV": null, "lower_mark_eV": null, "upper_mark_eV": -2.9}, "Ti 3d": {"electrons_per_atom": 2.4, "centre_eV": -2.42, "lower_mark_eV": null, "upper_mark_eV": 0.0}, "Cl 3p": {"electrons_per_atom": 5.6, "centre_eV": -3.02, "lower_mark_eV": -4.5, "upper_mark_eV": -2.0}}, "shares_within_0.3_eV_of_the_valence_band_top_percent": {"Ti 3d": 77, "Cl 3p": 20, "the rest": 2}, "shares_within_0.3_eV_of_the_conduction_band_bottom_percent": {"Ti 3d": 86, "Cl 3p": 10, "Ga 4p": 1, "the rest": 3}, "shares_of_the_highest_filled_state_percent": {"Ti 3d": 76, "Cl 3p": 21, "the rest": 2}, "shares_of_the_lowest_empty_state_percent": {"Ti 3d": 85, "Cl 3p": 11, "Ga 4p": 1, "the rest": 4}}, "ground_state": {"method": "r²SCAN+U+rVV10", "program": "our DFT code", "energy_above_hull_meV_per_atom": 57, "magnetic_order": "antiferromagnetic"}, "notes_on_the_results": {"notes": ["Part of Ga 4p lies far down, among the s bands, which pull its lower mark down to −15.3 eV, and can pull its centre too, which comes out at −6.73 eV, so neither is given as a value.", "Part of Ti 3d lies far down, among the s bands, which pull its lower mark down to −7.3 eV, so that isn't given as a value.", "The highest energy at which Cs 5p holds most of the states is −7.57 eV, and the next band begins 1.25 eV above that.", "The remaining notes are on the crystal's structure and ground state.", "The crystal's structure is within 0.1 Å of space group Fm-3m.", "The crystal's relaxation began in space group Fm-3m with 10 atoms in the primitive cell, and didn't keep that symmetry.", "The spins lie 7.4 Å or more apart and hardly couple, so they would be paramagnetic at all but the lowest temperatures.", "The electrons with a U may settle in several states, and this is the lowest that a search found in this cell."]}, "run_times": {"this_property": ["Our DFT code, r²SCAN+U+rVV10 single point with density of states (20 atoms, 4×4×4 k-mesh, 9×9×9 k-mesh for the density of states, spin-polarised): 5.0 min on 16 vCPUs (Intel Xeon)."]}}